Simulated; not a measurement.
{"formula": "DyPdIn", "space_group": "P-62m", "property": "Bader charges", "method": {"name": "r²SCAN, with Bader's analysis of the density", "program": "our DFT code", "known_error": "In our tests on ten compounds of lanthanides with 4f in the core, our DFT code's charge on the lanthanide was 0.03 to 0.08 e higher than VASP's, and no other element's differed by more."}, "notes": ["Sites are numbered by element in the order of the structure's list, and are given only where an element's atoms differ by 0.05 e or more.", "A Bader charge is not an oxidation state: in a salt it's usually smaller, and in an alloy it also counts how the atoms share the space.", "Our own script averages the atoms' charges, and gives any maximum of the density on a bond between two like atoms of a non-metal or metalloid to those atoms.", "Electrons between the atoms, as in an electride, count as an atom's unless the density has a maximum there.", "The remaining notes are on the crystal's structure and ground state.", "Dy is calculated as trivalent, with its 4f electrons held in the core, so their moment and levels are left out. Its PAW file is pslibrary's, regenerated with an added f projector that was set by agreement with VASP."], "caution": "The crystal's structure or ground state is in some doubt; see the notes after the results.", "values": {"mean_charges_e": {"Dy": 1.57, "Pd": -1.36, "In": -0.21}, "charges_of_unlike_sites_e": {"Pd1": -1.13, "Pd2": -1.47}, "mean_basin_volumes_Å3": {"Dy": 17.2, "Pd": 24.3, "In": 23.1}}, "structure": {"cell": {"a": 7.681, "c": 3.797}, "sites": [["Dy", "3f", 0.4079, 0, 0], ["Pd", "1a", 0, 0, 0], ["Pd", "2d", "1/3", "2/3", 0.5], ["In", "3g", 0.7403, 0, 0.5]], "relaxed_in": "r²SCAN", "starting_structure": "a calculated one from the Open Quantum Materials Database"}, "ground_state": {"method": "r²SCAN", "program": "our DFT code", "energy_above_hull_meV_per_atom": 0, "magnetic_order_without_4f_moments": "none"}, "notes_on_the_results": {"notes": ["The remaining notes are on the crystal's structure and ground state.", "Learned potentials relaxed some other structures of this formula and put them higher, and DFT didn't calculate them, so one may still be lower."]}, "run_times": {"this_property": ["Our DFT code, r²SCAN single point with Bader charges (9 atoms, 637 k-points): 30 s on 4 vCPUs (AMD EPYC)."]}}